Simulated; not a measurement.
{"formula": "Ba2NiMnClF7", "space_group": "P2_1/m", "property": "band gap", "method": {"name": "HSE06, without phonons or spin–orbit coupling", "program": "dft", "known_error": "In our tests on 44 magnetic insulators of 3d metals, HSE06 missed the measured gap, mostly an edge of absorption, by 0.7 eV on average, and was usually too wide."}, "notes": ["Excitations within a partly filled d shell can absorb light far below this gap.", "The remaining notes are on the crystal's structure and ground state.", "r²SCAN+U can choose the wrong magnetic order, or give one to a crystal that really has none."], "caution": "The crystal's structure or ground state is in some doubt; see the notes after the results.", "values": {"band_gap_eV": 4.71, "gap_type": "direct", "valence_top_at": "Γ", "conduction_bottom_at": "Γ", "least_direct_gap_eV": 4.71, "sizes_of_the_largest_moments_within_atomic_spheres_μB": {"Mn": 4.19, "Ni": 1.73}}, "structure": {"cell": {"a": 7.693, "b": 5.84, "c": 8.937, "beta": 106.12}, "sites": [["Ba", "2e", 0.1628, 0.25, 0.4072], ["Ba", "2e", 0.1984, 0.25, 0.9267], ["Ni", "2e", 0.6915, 0.25, 0.833], ["Mn", "2e", 0.6654, 0.25, 0.2676], ["Cl", "2e", 0.6185, 0.25, 0.5457], ["F", "2e", 0.7608, 0.25, 0.0668], ["F", "4f", 0.1387, 0.0033, 0.6526], ["F", "4f", 0.1244, 0.508, 0.1574], ["F", "4f", 0.5149, 0.0025, 0.8371]], "relaxed_in": "r²SCAN+U (U = 2.4 eV on Ni and 1.7 eV on Mn)", "starting_structure": "a measured one from the Crystallography Open Database"}, "ground_state": {"method": "r²SCAN+U", "program": "dft", "energy_above_hull_meV_per_atom": 0, "band_gap_eV": 3.46, "magnetic_order": "ferrimagnetic", "kind_of_order_is_decided_in_this_method": false}, "notes_on_the_results": {"notes": ["Both edges belong to the majority spin.", "The remaining notes are on the crystal's structure and ground state.", "The magnetic order is undecided, since the lowest states are too close to rank with confidence."]}, "run_times": {"this_property": ["HSE06 single point with band energies (24 atoms, 18 k-points, bands at 6 k-points, spin-polarised): 72 s on 16 vCPUs (AMD EPYC)."]}}